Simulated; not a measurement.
{"formula": "BaSrH3Br", "space_group": "P3m1", "property": "refractive index and optical absorption", "method": {"name": "r²SCAN by independent particles, moved to HSE06's gap, without excitons, local fields, phonons or spin–orbit coupling", "program": "dft", "known_error": "In our tests on 54 crystals with direct gaps over 1.2 eV, it missed the refractive index measured below the gap by 3% on average, while Abbe numbers were about a quarter too high, and absorption near the edge was often only half the measured."}, "notes": ["The onsets share the error of HSE06's gap. In our tests on 150 semiconductors to which it gave 1 to 4 eV, HSE06 missed the measured gap by 0.3 eV on average, and was up to about 1 eV too narrow in ionic ones.", "The remaining notes are on the crystal's structure and ground state.", "The gap in r²SCAN is typically 20 to 30% too narrow, by our tests."], "values": {"refractive_index_at_long_wavelengths": 1.97, "electronic_permittivity": 3.89, "refractive_index_at_589_nm": 2.05, "refractive_index_at_589_nm_by_polarisation": {"across c": 2.07, "along c": 2.0}, "birefringence_at_long_wavelengths": 0.055, "birefringence_at_589_nm": 0.077, "abbe_number": 16, "onset_of_direct_absorption_at_1_per_μm_eV": 3.49, "onset_above_band_gap_eV": 0.46, "onset_of_direct_absorption_at_10_per_μm_eV": 3.72, "direct_absorption_at_589_nm_per_μm": 0, "efficiency_of_an_ideal_solar_cell_0.5_μm_thick_by_direct_absorption_percent": 1.5}, "structure": {"cell": {"a": 4.307, "c": 7.462}, "sites": [["Ba", "1a", 0, 0, 0], ["Sr", "1b", "1/3", "2/3", 0.3884], ["H", "1a", 0, 0, 0.3575], ["H", "1b", "1/3", "2/3", 0.061], ["H", "1c", "2/3", "1/3", 0.199], ["Br", "1c", "2/3", "1/3", 0.6834]], "relaxed_in": "r²SCAN", "starting_structure": "a calculated one from the Open Quantum Materials Database"}, "ground_state": {"method": "r²SCAN", "program": "dft", "energy_above_hull_meV_per_atom": 29, "magnetic_order": "none"}, "notes_on_the_results": {"notes": ["Every transition is moved up by 0.35 eV, which makes the least direct gap 3.22 eV, as in HSE06. The band gap in HSE06 is 3.03 eV, and without phonons nothing is absorbed between the two.", "The transition across r²SCAN's least direct gap, at A, is weak: its Kane energy 2|p|²/m is 0.50 eV, as a mean over polarisations (0.00 across c and 1.5 along c). The first transition at that point whose mean Kane energy is 1 eV or more lies 0.29 eV higher.", "Some polarisation reaches 1 per μm at 3.32 eV, and at 3.50 eV all of them do, a spread of 0.17 eV. By axis, it is first reached at 3.50 eV across c and 3.32 eV along c.", "Up to 10 eV, the mean ε₂, smoothed by 0.1 eV, has peaks of 3.8 at 5.7 eV, 5.3 at 6.4 eV, 4.6 at 7.4 eV and 4.2 at 8.1 eV.", "Sunlight (AM1.5G) offers 1.7 mA/cm² above the band gap of 3.03 eV, of which a film 500 nm thick on a mirror, with no reflection at its front, absorbs 0.6 by direct transitions. With only the radiative loss of a perfect absorber with that gap, a film's efficiency would be 1.5%."]}, "run_times": {"this_property": ["HSE06 single point with band energies (6 atoms, 81 k-points, bands at 3 k-points): 12 s on 16 vCPUs (Intel Xeon).", "r²SCAN single point with independent-particle optics (6 atoms, 196 k-points, 49 bands, k·p interpolation between the k-points): 28 s on 4 vCPUs (Intel Xeon).", "r²SCAN single point with independent-particle optics (6 atoms, 196 k-points, 1 k-point for the optics, 22 empty bands): 11 s on 4 vCPUs (Intel Xeon).", "Together these used 5.8 vCPU-minutes."]}}